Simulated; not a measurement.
{"formula": "SrAg2NpCl8", "space_group": "P-1", "property": "effective masses", "method": {"name": "r²SCAN+rVV10 without spin–orbit coupling or phonons, as the bare bands' conductivity masses, averaged over each edge's carriers at 300 K", "program": "The DFT code and BoltzTraP2 26.3.1"}, "notes": ["A carrier's mass is the harmonic mean over directions.", "The distance to the next band is the least at one k-point, among the states within 0.1 eV of the edge.", "A density-of-states mass is that of one band with both spins which would hold as many carriers.", "The moments are held in their order, which a real crystal may have lost at 300 K. Another order, even of nearly the same energy, can halve or double a heavy mass.", "Values are capped at 50 mₑ. A heavier mass is only rough, and the interpolation's noise can make it far too light.", "In reality an actinide's 5f bands are much changed by spin–orbit coupling and by correlation, which are left out, so the figures for any edge that is made of them are only a rough guide.", "Coordinates of k are in the reciprocal axes of the conventional cell.", "The remaining notes are on the crystal's structure and ground state.", "A partly filled 5f shell has several states in r²SCAN, and a calculation can end in one that is up to 0.1 eV per atom above the lowest, with another gap and another ranking of the magnetic orders.", "The ground state's moments on neptunium are the spins alone, without the orbital moments that spin–orbit coupling brings. The real moments on neptunium, and their order, may be quite different, or they may vanish.", "r²SCAN puts the filled 5f levels of neptunium too high and the empty ones too low, so the real gap may be much wider than r²SCAN's, as it was by 1.5 to 2 eV in our tests of three dioxides.", "r²SCAN+rVV10 can choose the wrong magnetic order, or give one to a crystal that really has none."], "caution": "Some of these results are doubtful; see the notes after them.", "values": {"electron_mass_mₑ": 27, "electron_masses_by_direction_mₑ": {"at 6° from c": 12, "at 9° from the normal to the bc plane": "over 50", "at 16° from b": "over 50"}, "electron_density_of_states_mass_mₑ": 11, "effective_density_of_conduction_states_at_300_K_per_cm3": 8.7e+20, "conduction_bottom_at": "zone-boundary point k = (0, 0, 0.5)", "distance_to_the_next_conduction_band_of_its_spin_eV": 0.08, "distance_to_the_conduction_bottom_of_the_other_spin_eV": 0.57, "hole_mass_mₑ": 4.5, "hole_masses_by_direction_mₑ": {"at 3° from c": 2.4, "at 18° from the normal to the bc plane": 5.3, "at 27° from [110]": 13}, "hole_density_of_states_mass_mₑ": 5.5, "effective_density_of_valence_states_at_300_K_per_cm3": 3.2e+20, "valence_top_at": "zone-boundary point k = (0.5, 0.5, 0.5)", "distance_to_the_next_valence_band_of_its_spin_eV": 0.08, "distance_to_the_valence_top_of_the_other_spin_eV": 0.0}, "structure": {"cell": {"a": 6.416, "b": 6.413, "c": 8.555, "alpha": 70.53, "beta": 89.52, "gamma": 79.17}, "sites": [["Ag", "2i", 0.5148, 0.2813, 0.2003], ["Sr", "1a", 0, 0, 0], ["Np", "1b", 0, 0, 0.5], ["Cl", "2i", 0.0793, 0.2768, 0.2045], ["Cl", "2i", 0.1305, 0.2292, 0.6673], ["Cl", "2i", 0.3763, 0.7636, 0.5103], ["Cl", "2i", 0.4182, 0.7399, 0.0815]], "relaxed_in": "r²SCAN+rVV10", "starting_structure": "a calculated one from the Alexandria database"}, "ground_state": {"method": "r²SCAN+rVV10", "program": "dft", "energy_above_hull_meV_per_atom": 56, "magnetic_order": "ferromagnetic", "kind_of_order_is_decided_in_this_method": false}, "notes_on_the_results": {"notes": ["Electrons, whose edge lies at the zone-boundary point k = (0, 0, 0.5): 11.9 mₑ at 6° from c, 60 at 9° from the normal to the bc plane and 80 at 16° from b, with a harmonic mean of 26.6. Their density-of-states mass, that of one band with both spins which would hold as many carriers as all their valleys do, is 10.6 mₑ. At the edge's own wavevector, the next band of its spin lies 0.22 eV higher. Among the states within 0.1 eV of the edge, that vertical distance falls to about 0.08 eV. The other spin's edge lies about 0.57 eV higher.", "HSE06 puts the conduction bottom at zone-boundary point k = (0.5, 0.5, 0.5), so the electrons' masses may differ from these.", "The gap of these bands, 1.19 eV, is well under HSE06's, 2.44, so their edges may be other states than the real ones, or have other shapes.", "The remaining notes are on the crystal's structure and ground state.", "The crystal's relaxation moved far from the starting structure.", "The magnetic order is undecided, since the lowest states are too close to rank with confidence."], "on_the_method": {"known_error": "We have no test on magnets or on bands as narrow as its electrons' and holes', whose masses depend strongly on the functional, and whose real carriers often hop as small polarons."}}, "run_times": {"this_property": ["r²SCAN+rVV10 single point with band energies, 4 runs (12 atoms, 144 k-points, spin-polarised): from 86 s (bands at 305 k-points) to 4.3 min (bands at 320 k-points) on 16 vCPUs, summing to 9.9 min.", "BoltzTraP2, band interpolation and Boltzmann transport (12 atoms, 9 bands, 368 irreducible k-points): 4 s on 4 vCPUs (AMD EPYC).", "Together these used 2.6 vCPU-hours."]}}